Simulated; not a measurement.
{"formula": "Bi2WO4(TeO3)2", "space_group": "C2/c", "property": "Seebeck coefficient against doping and temperature", "of": {"carriers": "holes"}, "method": {"name": "Boltzmann equation at a constant relaxation time, on HSE06's bands with spin–orbit coupling, as our own script fitted them to its levels and r²SCAN's", "program": "The DFT code and BoltzTraP2 26.3.1", "known_error": "In our only tests with gaps over 1 eV in r²SCAN, on three oxides and TiCoSb, whose gaps reach 2.2 eV, it fell short of all 14 measured coefficients, typically by a third. Our checks add no k-points between the lines that a note describes, so a value can occasionally be off by several times what they show, above all where many bands cross near an edge, as in a supercell."}, "notes": ["Each mass is that of one parabolic band with as many holes and the same conductivity or Seebeck coefficient.", "The values without an axis are for grains of all orientations side by side. In so low a symmetry the axes are the conductivity's principal ones, which are found anew at each doping and temperature.", "While one sign of carrier conducts, the coefficient depends on how the relaxation time changes with energy, and not on its length. The second set of values has scattering in proportion to the density of states, which in doped crystals missed measurements by more, nearly always falling short, and sometimes had the wrong sign.", "The highest power factor is sought among the dopings of 10¹⁷ to 10²¹ per cm³ that give the coefficient the carriers' own sign, and leave the Fermi level within 0.5 eV of the gap.", "Doping only moves the Fermi level in the static crystal's bands, which is crude at 10²¹ per cm³. Phonon drag and polarons are left out, and whether the crystal can be so doped or so heated isn't calculated.", "The remaining notes are on the crystal's structure and ground state.", "Without spin–orbit coupling, a wide gap in r²SCAN+rVV10 of an oxide of Bi is typically within about 10% of the measured edge of absorption.", "With spin–orbit coupling a gap in r²SCAN+rVV10 is usually too narrow, so it needn't be nearer the real one than the gap without."], "caution": "The crystal's structure or ground state is in some doubt; see the notes after the results.", "values": {"net_doping_per_cm3": [1e+18, 1e+19, 1e+20, 1e+21], "seebeck_coefficient_microvolt_per_K": {"300 K": [579, 382, 202, 78], "600 K": [697, 499, 304, 129], "900 K": [748, 550, 352, 162]}, "seebeck_coefficient_with_scattering_by_density_of_states_microvolt_per_K": {"300 K": [504, 307, 121, -11], "600 K": [609, 411, 216, 48], "900 K": [675, 477, 280, 100]}, "seebeck_coefficient_by_axis_microvolt_per_K": {"best conducting": {"300 K": [577, 380, 199, 72], "600 K": [691, 493, 299, 125], "900 K": [743, 545, 348, 158]}, "second": {"300 K": [572, 376, 194, 74], "600 K": [689, 491, 297, 123], "900 K": [740, 542, 345, 154]}, "third": {"300 K": [596, 400, 225, 96], "600 K": [720, 522, 327, 145], "900 K": [767, 568, 371, 178]}}, "conductivity_over_relaxation_time_1e18_per_ohm_m_s": {"300 K": [0.016, 0.16, 1.5, 9.7], "600 K": [0.0098, 0.097, 0.94, 7.0], "900 K": [0.0067, 0.067, 0.65, 5.4]}, "conductivity_over_relaxation_time_by_axis_1e18_per_ohm_m_s": {"best conducting": {"300 K": [0.023, 0.23, 2.2, 13], "600 K": [0.014, 0.14, 1.3, 9.6], "900 K": [0.0093, 0.092, 0.9, 7.3]}, "second": {"300 K": [0.016, 0.16, 1.4, 8.6], "600 K": [0.0092, 0.091, 0.87, 6.3], "900 K": [0.006, 0.06, 0.59, 4.7]}, "third": {"300 K": [0.0084, 0.084, 0.82, 7.1], "600 K": [0.0063, 0.063, 0.62, 5.2], "900 K": [0.0048, 0.048, 0.47, 4.1]}}, "fermi_level_below_the_valence_band_top_eV": {"300 K": [-0.11, -0.05, 0.02, 0.13], "600 K": [-0.29, -0.17, -0.05, 0.09], "900 K": [-0.51, -0.33, -0.15, 0.05]}, "conductivity_mass_in_electron_masses": {"300 K": [1.8, 1.8, 1.9, 2.9], "600 K": [2.9, 2.9, 3.0, 4.0], "900 K": [4.2, 4.2, 4.3, 5.2]}, "seebeck_mass_in_electron_masses": {"300 K": [1.9, 2.0, 2.1, 2.7], "600 K": [2.4, 2.4, 2.4, 2.5], "900 K": [2.4, 2.4, 2.4, 2.3]}, "highest_power_factor_over_relaxation_time_1e10_W_per_m_K2_s": {"300 K": 7.6, "600 K": 13, "900 K": 15}, "doping_at_that_power_factor_per_cm3": {"300 K": 4e+20, "600 K": 5e+20, "900 K": 7e+20}, "seebeck_coefficient_at_that_power_factor_microvolt_per_K": {"300 K": 120, "600 K": 176, "900 K": 190}, "gap_of_these_bands_eV": 3.55}, "structure": {"cell": {"a": 12.478, "b": 5.584, "c": 12.224, "beta": 91.19}, "sites": [["Bi", "8f", 0.0921, 0.2443, 0.0463], ["W", "4e", 0, 0.8142, 0.25], ["Te", "8f", 0.1928, 0.2682, 0.3581], ["O", "8f", 0.0021, 0.0961, 0.8998], ["O", "8f", 0.0761, 0.3942, 0.4383], ["O", "8f", 0.1101, 0.3849, 0.7409], ["O", "8f", 0.1156, 0.1096, 0.2453], ["O", "8f", 0.2186, -0.0024, 0.4499]], "relaxed_in": "r²SCAN+rVV10", "starting_structure": "a calculated one from the Materials Project"}, "ground_state": {"method": "r²SCAN+rVV10", "program": "dft", "energy_above_hull_meV_per_atom": 0, "magnetic_order": "none"}, "notes_on_the_results": {"notes": ["The bands are r²SCAN's, corrected by a fit to HSE06's own levels at 34 k-points. Near the edges the fit misses a point that is left out of it by about 4 meV, on average.", "The bands have a gap of 3.55 eV, against a gap of 2.83 eV in r²SCAN with spin–orbit coupling.", "The sums count the calculated bands' states within 1.2 eV of the band edges, with BoltzTraP2's limit on the Fermi function's argument (fd._FD_XMAX) set to 60. For the second set, our script finds the mean squared velocity at each energy in bins of 0.005 meV, on up to eight randomly shifted k-meshes.", "BoltzTraP2 interpolated the bands from 813 k-points that symmetry leaves distinct, and misses further points near the edges by about 1 meV. The crystal's lattice planes lie up to 12.2 Å apart, so each k-point near a band edge was put on a line of 16 across the zone, at right angles to those planes. As a check, the sums were repeated with lines of half as many, and with a Fourier series that is smoother from one line to the next, each time with other random shifts. That changes the given tables of Seebeck coefficients and conductivities by 4% or less, with a coefficient's size taken as at least 86 μV/K and at most 500.", "The remaining notes are on the crystal's structure and ground state.", "The ground state's band edges weren't searched for again with spin–orbit coupling, so its gap with that may be too wide."]}, "run_times": {"this_property": ["r²SCAN single point (30 atoms, 24 k-points): 17 s on 4 vCPUs (AMD EPYC).", "r²SCAN single point (30 atoms, 108 k-points): 17 s on 16 vCPUs (AMD EPYC).", "r²SCAN single point with band energies, 2 runs (30 atoms, 24 k-points): 10 s (bands at 44 k-points) and 10 s (bands at 12 k-points) on 16 vCPUs (AMD EPYC).", "r²SCAN+SOC single point with band energies, 7 runs (30 atoms, 24 k-points): from 25 s (bands at 4 k-points) to 66 s (bands at 41 k-points) on 16 vCPUs (AMD EPYC), summing to 5.1 min.", "Gaussian-process model of a hybrid's correction to the bands, 3 runs: 1 to 2 s each on 4 vCPUs (AMD EPYC), summing to 4 s.", "HSE06+SOC single point with band energies, 5 runs (30 atoms, 9 k-points, bands at 6 k-points, light settings): 83 s to 1.8 min each on 32 vCPUs (AMD EPYC), summing to 7.8 min.", "r²SCAN+SOC single point with band energies, 12 runs (30 atoms, 24 k-points): from 56 s to 9.3 min (both of those: bands at 56 k-points) on 16 vCPUs (Intel Xeon), summing to 35 min.", "BoltzTraP2, band interpolation and Boltzmann transport, 3 runs (30 atoms, 16 bands): from 26 s (414 irreducible k-points) to 42 s (813 irreducible k-points) on 4 vCPUs (AMD EPYC), summing to 1.8 min.", "Together these used 15 vCPU-hours."]}}